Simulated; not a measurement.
{"formula": "Sr3Sc2O5Te", "space_group": "P4/mmm", "property": "band gap under pressure", "method": {"name": "r²SCAN, from cells of slightly less and more volume with the shape and atoms relaxed, at 0 K", "program": "dft", "known_error": "In our tests of r²SCAN on nine mostly stiff crystals without moments, the gap's dE/d ln V was on average 1.0 eV from the measured one and its dE/dP 7 meV per GPa, though a soft crystal's error per GPa can be many times that."}, "notes": ["The slopes leave out spin–orbit coupling, which can change them.", "The remaining notes are on the crystal's structure and ground state.", "The gap in r²SCAN is typically 20 to 30% too narrow, by our tests."], "caution": "Some of these results are doubtful; see the notes after them.", "values": {"gap_slope_with_pressure_meV_per_GPa": null, "gap_slope_with_log_volume_eV": null, "least_direct_gap_slope_with_log_volume_eV": null, "hydrostatic_bulk_modulus_GPa": 84.4}, "structure": {"cell": {"a": 4.129, "c": 11.179}, "sites": [["Sr", "1a", 0, 0, 0], ["Sr", "2g", 0, 0, 0.3307], ["Sc", "2h", 0.5, 0.5, 0.1757], ["O", "1c", 0.5, 0.5, 0], ["O", "4i", 0, 0.5, 0.1974], ["Te", "1d", 0.5, 0.5, 0.5]], "relaxed_in": "r²SCAN", "starting_structure": "a calculated one, made by putting other elements into a structure from the Materials Project or the Crystallography Open Database and relaxing it with the learned potential PET-OMat"}, "ground_state": {"method": "r²SCAN", "program": "dft", "energy_above_hull_meV_per_atom": 14, "band_gap_eV": 2.75, "band_gap_with_spin_orbit_eV": 2.67, "magnetic_order": "none"}, "notes_on_the_results": {"notes": ["With 2% less and more volume (steps of 0.02 in ln V), and the shape and atoms relaxed, the pressure changes by +1.75 and −1.62 GPa, which is a bulk modulus of 84.4 GPa. Each 1% of volume changes a by 0.21% and c by 0.57%.", "The r²SCAN gap changes by +100 meV when squeezed and by −111 meV when stretched. Those make no single slope. The squeezed side alone gives a dE/d ln V of −5.02 eV and the stretched side −5.55, and neither counts as a result.", "The least direct gap changes by +78 meV when squeezed and by −91 meV when stretched. Those make no single slope. The squeezed side alone gives a dE/d ln V of −3.90 eV and the stretched side −4.57, and neither counts as a result."]}, "run_times": {"this_property": ["r²SCAN relaxation in a fixed cell, 5 runs (11 atoms, 196 k-points): from 8 s (1 step) to 14 s (4 steps) on 16 vCPUs (AMD EPYC), summing to 50 s.", "r²SCAN single point with band energies, 3 runs (11 atoms, 50 k-points, bands at 31 k-points): 10 to 11 s each on 4 vCPUs (AMD EPYC), summing to 32 s.", "Together these used 15 vCPU-minutes."]}}